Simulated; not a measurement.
{"formula": "Zn5Al7", "space_group": "Pmm2", "property": "Bader charges", "method": {"name": "r²SCAN, with Bader's analysis of the density", "program": "our DFT code", "known_error": "In our tests on over 100 crystals, our DFT code's and VASP's mean charges of an element differed by 0.01 e in the median, and by about 0.3 e at most, in perchlorates, where our DFT code's match a calculation with all the electrons."}, "notes": ["Sites are numbered by element in the order of the structure's list, and are given only where an element's atoms differ by 0.05 e or more.", "A Bader charge is not an oxidation state: in a salt it's usually smaller, and in an alloy it also counts how the atoms share the space.", "Our own script averages the atoms' charges, and gives any maximum of the density on a bond between two like atoms of a non-metal or metalloid to those atoms.", "Electrons between the atoms, as in an electride, count as an atom's unless the density has a maximum there."], "values": {"mean_charges_e": {"Zn": -0.4, "Al": 0.29}, "charges_of_unlike_sites_e": {"Zn1": -0.34, "Zn2": -0.45, "Zn3": -0.38, "Al1": 0.39, "Al2": 0.21, "Al3": 0.29, "Al4": 0.23, "Al5": 0.32}, "mean_basin_volumes_Å3": {"Zn": 16.5, "Al": 14.6}}, "structure": {"cell": {"a": 2.803, "b": 11.828, "c": 5.579}, "sites": [["Zn", "1a", 0, 0, 0], ["Zn", "2g", 0, 0.3333, 0.4849], ["Zn", "2h", 0.5, 0.1655, 0.7434], ["Al", "1a", 0, 0, 0.5035], ["Al", "1d", 0.5, 0.5, 0.2305], ["Al", "1d", 0.5, 0.5, 0.7302], ["Al", "2g", 0, 0.3307, 0.982], ["Al", "2h", 0.5, 0.1661, 0.2453]], "relaxed_in": "r²SCAN", "starting_structure": "a calculated one from the Alexandria database"}, "ground_state": {"method": "r²SCAN", "program": "our DFT code", "energy_above_hull_meV_per_atom": 36, "magnetic_order": "none"}, "run_times": {"this_property": ["Our DFT code, r²SCAN single point with Bader charges (12 atoms, 468 k-points): 45 s on 4 vCPUs (AMD EPYC)."]}}